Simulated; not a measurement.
{"formula": "ScAm2NbO6", "space_group": "P2_1/c", "property": "refractive index and optical absorption", "method": {"name": "r²SCAN by independent particles, moved to HSE06's gap, without excitons, local fields, phonons or spin–orbit coupling", "program": "dft", "known_error": "In our test on PbTe, whose gap spin–orbit coupling nearly closes, this method falsely made it a solar cell of 28% efficiency."}, "notes": ["Spin–orbit coupling, which is left out, splits a partly filled f shell, and may change the gap and this spectrum markedly.", "The onsets share the error of HSE06's gap. We have no test on such magnets, and in our tests on four magnetic dioxides of actinides HSE06 missed the measured gap by 0.3 eV on average.", "The remaining notes are on the crystal's structure and ground state.", "Rough estimates, from structures that learned potentials relaxed, put some other structures of this formula higher, and DFT didn't calculate them.", "Nearly all the compounds of Am from which the hull is built are copies of like elements' compounds, so a missing competing phase is likelier than usual.", "A partly filled 5f shell has several states in r²SCAN, and a calculation can end in one that is up to 0.1 eV per atom above the lowest, with another gap and another ranking of the magnetic orders. In our tests against measurement, r²SCAN bound trivalent americium too weakly, by about 0.8 eV for each Am atom, and tetravalent by 0.4. So it can make americium divalent where it really isn't.", "The ground state's moments on americium are the spins alone, without the orbital moments that spin–orbit coupling brings. In trivalent americium, the usual kind, the orbital moment cancels the spin, so americium may really have no moment.", "r²SCAN puts the filled 5f levels of americium too high and the empty ones too low, so the real gap may be much wider than r²SCAN's, as it was by 1.5 to 2 eV in our tests of three dioxides.", "With spin–orbit coupling a gap in r²SCAN is usually too narrow, so it needn't be nearer the real one than the gap without.", "r²SCAN can choose the wrong magnetic order, or give one to a crystal that really has none."], "caution": "Some of these results are doubtful; see the notes after them.", "structure": {"cell": {"a": 5.643, "b": 5.742, "c": 9.794, "beta": 125.11}, "sites": [["Sc", "2a", 0, 0, 0], ["Am", "4e", 0.264, 0.0502, 0.7504], ["Nb", "2d", 0.5, 0, 0.5], ["O", "4e", 0.1699, 0.0183, 0.2554], ["O", "4e", 0.26, 0.7069, 0.0442], ["O", "4e", 0.3422, 0.218, 0.0476]], "relaxed_in": "r²SCAN", "starting_structure": "a guess, made by putting other elements into another crystal's structure, with its cell estimated from like compounds, by learned potentials and a fit to DFT's volumes"}, "values": {"refractive_index_at_long_wavelengths": 3.29, "electronic_permittivity": 10.8, "refractive_index_at_589_nm": 0.73, "refractive_index_at_589_nm_by_polarisation": {"at 17° from c": 0.75, "along b": 0.8, "at 18° from a": 0.64}, "birefringence_at_long_wavelengths": 0.229, "birefringence_at_589_nm": 0.16, "abbe_number": null, "onset_of_direct_absorption_at_1_per_μm_eV": 0.94, "onset_above_band_gap_eV": 0.07, "onset_of_direct_absorption_at_10_per_μm_eV": 1.17, "direct_absorption_at_589_nm_per_μm": 44, "efficiency_of_an_ideal_solar_cell_0.5_μm_thick_by_direct_absorption_percent": 25.5}, "ground_state": {"method": "r²SCAN", "program": "dft", "energy_above_hull_meV_per_atom": 0, "magnetic_order": "antiferromagnetic"}, "notes_on_the_results": {"notes": ["Spin–orbit coupling takes much of r²SCAN's gap, so this spectrum, which lacks it, may be far from the real one.", "Every transition is moved up by 0.54 eV, which makes the least direct gap 0.90 eV, as in HSE06. The band gap in HSE06 is 0.87 eV, and without phonons nothing is absorbed between the two.", "The transition across r²SCAN's least direct gap, at Γ, is weak: its Kane energy 2|p|²/m is 0.02 eV, as a mean over polarisations. That is summed over the 2 transitions within about 0.03 eV of the lowest. No transition at that point up to 3.0 eV higher has a mean Kane energy of 1 eV.", "The polarisations' onsets lie close together: their spread, from where one reaches 1 per μm to where all do, is 0.06 eV.", "Up to 8 eV, the mean ε₂, smoothed by 0.1 eV, has 5 peaks, of which the lowest in energy and the most prominent are 17 at 1.6 eV, 3.4 at 3.3 eV, 5.6 at 6.0 eV and 5.1 at 7.3 eV.", "Light of 589 nm lies above the direct gap, so the index there is the real part of a complex one, which we haven't tested and which can change fast with the wavelength. The mean index doesn't rise from 656 nm to 486, where it is 1.92 and 1.62, so it has no Abbe number.", "Sunlight (AM1.5G) offers 52.1 mA/cm² above the band gap of 0.87 eV, of which a film 500 nm thick on a mirror, with no reflection at its front, absorbs 47.6. With only the radiative loss of a perfect absorber with that gap, a film's efficiency would be 25.5%. That is as uncertain as the absorption near the edge.", "The shift exceeds the gap that it corrects, so the strength of the absorption near the edge is uncertain. Where that absorption is strong, the index is uncertain too, even at long wavelengths. In a magnet one shift for all transitions is crude, and those within an ion's own shell, which colour many such crystals, are missing. With Am, spin–orbit coupling could lower the edge by anything from almost nothing to about 1.2 eV, and no value from this spectrum is corrected for that. If p, d or f levels of Am form a band edge, spin–orbit coupling mixes them, which can brighten a weak or forbidden transition, though not one that parity forbids. r²SCAN misplaces the f levels of Am, so the transitions from or to them are unreliable."]}, "run_times": {"this_property": ["HSE06 single point with band energies, 2 runs (20 atoms, 36 k-points, spin-polarised): 11 min (bands at 7 k-points) and 12 min (bands at 6 k-points) on 16 vCPUs (Intel Xeon).", "PBEsol+U single point (20 atoms, 12 k-points, spin-polarised): 35 s on 4 vCPUs (Intel Xeon).", "HSE06 single point (20 atoms, 36 k-points, spin-polarised): 7.8 min on 16 vCPUs (Intel Xeon).", "r²SCAN single point with independent-particle optics, 2 runs (20 atoms, 150 k-points, spin-polarised): 75 s (1 k-point for the optics, 92 empty bands) and 30 min (126 empty bands, k·p interpolation between the k-points) on 16 vCPUs.", "Together these used 17 vCPU-hours."]}}